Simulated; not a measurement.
{"formula": "AgCu2PuCl8", "space_group": "P-1", "property": "orbital make-up of the electronic states", "method": {"name": "r²SCAN+U+rVV10 (U = 3 eV on Cu), with Löwdin's projections of the states", "program": "our DFT code", "known_error": "In our tests on eleven compounds of Cr to Ni, VASP's U, which acts on other orbitals than our DFT code's, gave the d states 1 to 9 points more of the valence edge, in one made the lowest empty state another band's, and moved the d states' centre up by up to 0.4 eV and the anion's p down by up to 0.6 in the five where those were compared, while another choice of orbitals often changes a share by 10 to 60% of itself."}, "notes": ["Our DFT code projects the states on free atoms' orbitals, made orthogonal by Löwdin's method, and our own script averages over energy, so counts and shares are approximate.", "A shell's centre is the mean energy of the middle 80% of its filled states, over all its element's atoms, and its marks are the means around their 10% and 90% points. Its count includes its share of the bonds, so a formally empty shell has one too.", "Energies are from the valence-band top, and states are counted down to −12 eV, or −17 for Pu 6d and Cl 3p. A shell may have gaps between its marks, so its centre is a mean and needn't be a level. Weight in a distant band can pull a mark far out, and the centre too.", "The U lowers the filled states of the shell that it acts on and raises the empty ones, so these figures depend on its size.", "In reality the 5f states of Pu are much changed by spin–orbit coupling and by correlation, which are left out, so their figures are only a rough guide.", "The shares of the highest filled and the lowest empty state are means over any states that are degenerate with them. Those within 0.3 eV can differ, since a flatter band nearby can outweigh that state.", "The rest of the states lies in shells that aren't named, such as most elements' outer s, or in no orbital, as between the atoms. Most metals' empty p shells aren't projected on, so their neighbours' counts and shares take in part of that weight.", "The d shell of Pu is wide enough to take in part of the neighbours' states, so its weight in the filled states can be too high.", "The remaining notes are on the crystal's structure and ground state.", "A partly filled 5f shell has several states in r²SCAN, and a calculation can end in one that is up to 0.1 eV per atom above the lowest, with another gap and another ranking of the magnetic orders.", "r²SCAN puts the filled 5f levels of plutonium too high and the empty ones too low, so the real gap may be much wider than r²SCAN's, as it was by 1.5 to 2 eV in our tests of three dioxides.", "r²SCAN+U+rVV10 can choose the wrong magnetic order, or give one to a crystal that really has none."], "caution": "The crystal's structure or ground state is in some doubt; see the notes after the results.", "values": {"filled_shells": {"Ag 4d": {"electrons_per_atom": 9.8, "centre_eV": -2.14, "lower_mark_eV": -3.8, "upper_mark_eV": -0.6}, "Cu 3d": {"electrons_per_atom": 9.6, "centre_eV": -2.37, "lower_mark_eV": -4.2, "upper_mark_eV": -0.8}, "Pu 6d": {"electrons_per_atom": 2.2, "centre_eV": null, "lower_mark_eV": null, "upper_mark_eV": -2.0}, "Pu 5f": {"electrons_per_atom": 4.9, "centre_eV": -1.68, "lower_mark_eV": -3.0, "upper_mark_eV": -0.7}, "Cl 3p": {"electrons_per_atom": 5.4, "centre_eV": -2.82, "lower_mark_eV": -4.4, "upper_mark_eV": -0.9}}, "shares_within_0.3_eV_of_the_valence_band_top_percent": {"Cl 3p": 42, "Cu 3d": 28, "Ag 4d": 23, "Pu 5f": 4, "Pu 6d": 1, "the rest": 2}, "shares_within_0.3_eV_of_the_conduction_band_bottom_percent": {"Pu 5f": 43, "Cu 3d": 27, "Cl 3p": 24, "Ag 4d": 4, "the rest": 2}, "shares_of_the_highest_filled_state_percent": {"Cl 3p": 48, "Ag 4d": 34, "Cu 3d": 8, "Pu 5f": 8, "the rest": 2}, "shares_of_the_lowest_empty_state_percent": {"Cu 3d": 56, "Cl 3p": 27, "Pu 5f": 13, "the rest": 3}, "other_spins_edge_below_the_valence_band_top_eV": 0.08, "other_spins_edge_above_the_conduction_band_bottom_eV": 0.19, "top_and_bottom_have_opposite_spins": false}, "structure": {"cell": {"a": 6.178, "b": 6.635, "c": 7.784, "alpha": 72.19, "beta": 89, "gamma": 74.71}, "sites": [["Ag", "1a", 0, 0, 0], ["Cu", "2i", 0.4345, 0.3702, 0.1722], ["Pu", "1b", 0, 0, 0.5], ["Cl", "2i", 0.0994, 0.2292, 0.6866], ["Cl", "2i", 0.0903, 0.2769, 0.1988], ["Cl", "2i", 0.4085, 0.7456, 0.5399], ["Cl", "2i", 0.4201, 0.7338, 0.064]], "relaxed_in": "r²SCAN+U+rVV10 (U = 3 eV on Cu)", "starting_structure": "a calculated one from the Alexandria database"}, "ground_state": {"method": "r²SCAN+U+rVV10", "program": "our DFT code", "energy_above_hull_meV_per_atom": 59, "magnetic_order": "ferrimagnetic", "kind_of_order_is_decided_in_this_method": false}, "notes_on_the_results": {"notes": ["Part of Pu 6d lies far down, among the s bands, which pull its lower mark down to −15.1 eV, and can pull its centre too, which comes out at −6.10 eV, so neither is given as a value.", "The remaining notes are on the crystal's structure and ground state.", "The crystal's relaxation moved far from the starting structure.", "The ground state's moments on plutonium are the spins alone, without the orbital moments that spin–orbit coupling brings. The real moments on plutonium, and their order, may be quite different, or they may vanish.", "The magnetic order is undecided, since the lowest states are too close to rank with confidence.", "The gap depends on the order: in r²SCAN+U+rVV10 and on the same k-points, another state, with opposed spins and no net moment, has a gap that is 0.17 eV wider.", "The electrons with a U may settle in several states, and this is the lowest that a search found in this cell."]}, "run_times": {"this_property": ["Our DFT code, r²SCAN+U+rVV10 single point with density of states (24 atoms, 60 k-points, 360-point k-mesh for the density of states, spin-polarised): 12 min on 16 vCPUs (Intel Xeon)."]}}